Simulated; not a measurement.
{"formula": "NbS2Cl2", "space_group": "C2/m", "property": "the paramagnet's gap, local moments and mass enhancement, from its d electrons' repulsion", "method": {"name": "DFT+DMFT, starting from the crystal as relaxed in r²SCAN+rVV10", "program": "w2dynamics 1.1.5; Quantum ESPRESSO 7.5; TRIQS 4.0.2", "settings": {"double_counting": "following", "bands": "pbesol", "kelvin": 600, "anion_u": true}, "run_in": "PBEsol+DMFT at 600 K", "by_quantity": ["band gap: PBEsol+DMFT at 600 K, paramagnetic"], "in_general": "Dynamical mean-field theory solves open d shells' density–density repulsion by quantum Monte Carlo, without magnetic order, spin–orbit coupling or correlations between atoms. It starts from DFT, with a fixed U lowering anions' p levels. U is from linear response (±0.5 eV), and J 70% of the atom's. Gaps are mostly within 1 eV of measurement (Fe₂O₃'s is nearly doubled), γ within about threefold. Some Mott insulators stay metallic. This calculation starts from PBEsol's bands. In our tests its gaps on r²SCAN's and PBEsol's bands differed by up to about 0.8 eV, either way. On r²SCAN's its γ was lower in 9 of 10 metals, typically by 15%, and so further below measurement in 8. On r²SCAN's bands over a third of the high-spin oxides of Mn, Fe and Co didn't settle, and so got no values. On PBEsol's, the fluoride MnF₂'s gap is 2 to 4 eV too narrow. Quantum ESPRESSO gives the bands and U. TRIQS gives the orbitals and lattice sums, and w2dynamics the Monte Carlo, which TRIQS repeats. Our own scripts run the loop, fit the self-energy, and derive gaps, masses and γ.", "caveats": ["A broad band may give none, though it holds many states. The gap is found from a self-energy that is continued from imaginary frequencies, so gaps that differ by under about 0.4 eV may differ only by noise.", "Hund's coupling, the double counting and the use of a U on anions were chosen here to suit measured gaps, masses and heat capacities, perhaps including this crystal's."]}, "values": {"paramagnet's_state_by_DMFT_(insulator_semimetal_bad_metal_damped_metal_or_Fermi_liquid)": "insulator", "paramagnet's_gap_by_DMFT_in_eV": 1.5, "magnetic_ions'_share_of_the_states_at_the_poorer_edge_of_the_gap_by_DMFT_taken_as_0_if_there_is_no_gap_or_a_wide_band_sets_it_in_%": 0, "mass_enhancement_by_DMFT": null, "electronic_heat_capacity_coefficient_γ_by_DMFT_per_formula_unit_in_mJ/(mol_K²)": null, "paramagnet's_largest_lasting_local_moment_along_one_axis_by_DMFT_in_μB": 0.0, "largest_instantaneous_local_moment_along_one_axis_by_DMFT_in_μB": 1.57}, "structure": {"cell": {"a": 6.258, "b": 11.107, "c": 6.666, "beta": 110.84}, "sites": [["Nb", "4g", 0, 0.129, 0], ["S", "4i", 0.1513, 0, 0.326], ["S", "4i", 0.3448, 0, 0.1413], ["Cl", "8j", 0.2235, 0.2075, 0.769]], "relaxed_in": "r²SCAN+rVV10", "starting_structure": "a measured one from the Crystallography Open Database"}, "notes_on_the_results": {"notes": ["DFT+DMFT of the paramagnet at 600 K, by w2dynamics and TRIQS on Quantum ESPRESSO's PBEsol bands without spin. The p levels are lowered by a fixed U, from linear response in other compounds: 4 eV on Cl and 3 eV on S. The d shells have U from linear response and J at 70% of the free atom's: 2.9 and 0.48 eV for Nb.", "The paramagnet is an insulator, with a gap of 1.5 eV, where the bands have a gap of 1.6 eV. In their nearest 0.5 eV, the main bodies of states are 80% Nb d on the filled side and 66% Nb d on the empty one.", "Nb's d shell holds 3.57 electrons with its share of the bonds (3.64 in the bands), and that number fluctuates by ±1.13. Electrons in each orbital: 1.13; 0.44; 0.67; 0.47; 0.85.", "Nb's moment is 1.57 μB at any instant, as a root mean square along one axis, and 0.03 μB of that lasts rather than being screened. Its d states peak at about −2.7, −0.9 and +1.9 eV from the middle of the gap. Peaks that lie over 1 eV away are rough, and may merge. A broad band may give none, though it holds many states. The gap is found from a self-energy that is continued from imaginary frequencies, so gaps that differ by under about 0.4 eV may differ only by noise."]}, "run_times": {"this_calculation": ["Quantum ESPRESSO, DFPT@PBEsol linear-response Hubbard U with its ground state (10 atoms, 1 perturbed atom, coarse k- and q-meshes): 2.1 min on 16 vCPUs (Intel Xeon)."]}}